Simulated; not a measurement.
{"formula": "LiPu4Tl5", "space_group": "P4/mmm", "property": "magnetic ground state among collinear orders", "method": {"name": "r²SCAN", "program": "dft", "known_error": "On compounds of Ce, Yb and the actinides in our tests, it told rightly whether a magnet has a net moment or is an antiferromagnet in 29 of 41, and gave moments to 30 of 43 that have no magnetic order."}, "notes": ["The moments are spins alone, and a site's is that within a sphere whose radius is about 0.4 of its atom's shortest bond.", "A label such as Pu1 counts that element's sites, in the structure's order.", "The values with spin–orbit coupling rest on a further run, with no atom moved and the spins started along c. All the others leave it out. A small change in an actinide's spin doesn't show that the coupling matters little.", "A partly filled 5f shell has several states in r²SCAN, and a calculation can end in one that is up to 0.1 eV per atom above the lowest, with another gap and another ranking of the magnetic orders. In our tests, r²SCAN's volumes for metals with moments on plutonium ran from 6% too small to 10% too large.", "The moments on plutonium are the spins alone, without the orbital moment, which opposes the spin and is usually as large or larger. The real moments on plutonium, and their order, may be quite different, and in many such metals they vanish. With five 5f electrons plutonium's real moment is about 1 μB at most, and with six it is zero, so a larger spin here doesn't mean a larger real moment.", "The fillings of the 5f orbitals in these states weren't compared, so some of the difference between them may not be a coupling of the spins.", "DFT can miss strong correlation in the 5f bands of plutonium, so the real states at the Fermi level may be quite different.", "r²SCAN can give a metal moments that are too large, or that the real one lacks, and can choose the wrong order."], "caution": "Some of these results are doubtful; see the notes after them.", "values": {"magnetic_order": "antiferromagnetic", "kind_of_order_is_decided_in_this_method": true, "net_moment_μB_per_formula_unit": 0.0, "site_moments_μB": {"Pu1": [5.52, -5.52], "Pu2": [5.53, -5.53]}, "with_spin_orbit": {"sizes_of_spin_moments_μB": {"Pu": 5.3}}, "without_it_on_the_same_k_points": {"sizes_of_spin_moments_μB": {"Pu": 5.53}}, "list_of_orders": [{"order": "the ground state's order (spins opposed in none of the Pu1–Pu1 pairs at 3.39 Å, all of the Pu2–Pu2 pairs at 4.76 Å, all of the Pu1–Pu2 pairs at 4.77 Å, none of the Pu2–Pu2 pairs at 4.79 Å and all of the Pu1–Pu1 pairs at 8.14 Å)", "energy_meV_per_magnetic_atom": -57}, {"order": "spins opposed in none of the Pu1–Pu1 pairs at 3.39 Å, all of the Pu2–Pu2 pairs at 4.76 Å, all of the Pu1–Pu2 pairs at 4.77 Å, none of the Pu2–Pu2 pairs at 4.79 Å and none of the Pu1–Pu1 pairs at 8.14 Å", "energy_meV_per_magnetic_atom": -55}, {"order": "spins opposed in none of the Pu1–Pu1 pairs at 3.39 Å, none of the Pu2–Pu2 pairs at 4.76 Å, all of the Pu1–Pu2 pairs at 4.77 Å, none of the Pu2–Pu2 pairs at 4.79 Å and none of the Pu1–Pu1 pairs at 8.14 Å", "energy_meV_per_magnetic_atom": -47}, {"order": "parallel spins", "energy_meV_per_magnetic_atom": 0}, {"order": "spins opposed in all of the Pu1–Pu1 pairs at 3.39 Å, none of the Pu2–Pu2 pairs at 4.76 Å, none of the Pu1–Pu2 pairs at 4.77 Å, none of the Pu2–Pu2 pairs at 4.79 Å and none of the Pu1–Pu1 pairs at 8.14 Å", "energy_meV_per_magnetic_atom": 183}]}, "structure": {"cell": {"a": 3.421, "c": 22.172}, "sites": [["Li", "1a", 0, 0, 0], ["Pu", "2g", 0, 0, 0.1805], ["Pu", "2g", 0, 0, 0.3934], ["Tl", "1d", 0.5, 0.5, 0.5], ["Tl", "2h", 0.5, 0.5, 0.0755], ["Tl", "2h", 0.5, 0.5, 0.286]], "relaxed_in": "r²SCAN", "starting_structure": "a calculated one from the Open Quantum Materials Database"}, "ground_state": {"method": "r²SCAN", "program": "dft", "energy_above_hull_meV_per_atom": 1}, "notes_on_the_results": {"notes": ["By their coarse meshes of k-points, the list's energies can be several meV off.", "Spins are parallel out to 3.42 Å, and opposed in all of the Pu1–Pu2 pairs at 4.72 Å and in all of the Pu2–Pu2 pairs at 4.73 Å. The spins form alternating (001) layers, 4.7 to 8.0 Å apart.", "This is the lowest state found from 26 collinear starts. The list's distances and energies, per Pu, are from rougher runs with fewer k-points, on the structure relaxed from parallel spins. With the two compared states relaxed and with the full k-points, this state lies 57 meV per Pu below parallel spins. The list leaves out further states, from −45 up."]}}